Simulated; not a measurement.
{"series": "Responses to fields and strains: Wurtzites with 8 La on cation sites, in a cell of 48 formula units, as a film at -1% strain", "what_changes": "the host", "about": "These values are gathered from the members' own records, and the series may have further members that aren't given here. A pair of members is compared in the methods that have both. The methods disagree on it if two put it in opposite orders, each by more than any stated margin, and it's otherwise too close to tell if one is within that margin. Signs are counted likewise. A percentage is null where the mean size is within the margin. Agreement between methods doesn't show that they're right.", "quantities": [{"quantity": "the wurtzite phase's static permittivity along c", "methods_and_checks": [{"for": ["AlN", "Al0.75Sc0.25N", "Al0.67Sc0.33N"], "about": "DFT, for one domain at 0 K, from structures that the learned potential PET-MAD proposed. Each functional has its own relaxations. Against measurements, the static permittivity of stress-free cells in r²SCAN+rVV10 had errors of −35 to +15% (9 values) in AlN and its alloys."}, {"for": ["GaN"], "about": "DFT, for one domain at 0 K, from structures that the learned potential PET-MAD proposed. Each functional has its own relaxations. Against measurements, the static permittivity of stress-free cells in r²SCAN+rVV10 had errors of +0 to +1% (2 values) in GaN."}], "members": [{"member": "AlN", "r²SCAN+rVV10": 13.02, "r²SCAN": 13.11, "PBEsol": 13.88, "LDA": 13.59}, {"member": "GaN", "r²SCAN+rVV10": 14.27, "r²SCAN": 14.44, "PBEsol": 15.2, "LDA": 14.69}, {"member": "Al0.75Sc0.25N", "r²SCAN+rVV10": 15.67, "r²SCAN": 15.83, "PBEsol": 16.57, "LDA": 16.28}, {"member": "Al0.67Sc0.33N", "r²SCAN+rVV10": 16.35, "r²SCAN": 16.43, "PBEsol": 17.36, "LDA": 17.09}], "agreement": {"margin": 0.05, "all methods": {"on_each_member's_sign": {"agree": 4, "disagree": 0}, "on_each_pair's_order": {"agree": 6, "disagree": 0}}, "r²SCAN against r²SCAN+rVV10": {"on_each_member's_sign": {"agree": 4, "disagree": 0}, "on_each_pair's_order": {"agree": 6, "disagree": 0}, "mean_difference": 0.125, "mean_absolute_difference_as_percent_of_the_mean_size": 0.8, "mean_absolute_difference_in_changes_between_members_as_percent_of_their_mean_size": 3.0}, "PBEsol against r²SCAN+rVV10": {"on_each_member's_sign": {"agree": 4, "disagree": 0}, "on_each_pair's_order": {"agree": 6, "disagree": 0}, "mean_difference": 0.925, "mean_absolute_difference_as_percent_of_the_mean_size": 6.2, "mean_absolute_difference_in_changes_between_members_as_percent_of_their_mean_size": 4.2}, "LDA against r²SCAN+rVV10": {"on_each_member's_sign": {"agree": 4, "disagree": 0}, "on_each_pair's_order": {"agree": 6, "disagree": 0}, "mean_difference": 0.585, "mean_absolute_difference_as_percent_of_the_mean_size": 3.9, "mean_absolute_difference_in_changes_between_members_as_percent_of_their_mean_size": 8.8}}}, {"quantity": "the wurtzite phase's e33, in C/m²", "methods_and_checks": [{"for": ["AlN", "Al0.75Sc0.25N", "Al0.67Sc0.33N"], "about": "DFT, for one domain at 0 K, from structures that the learned potential PET-MAD proposed. Each functional has its own relaxations. Against measurements, the constants e of stress-free cells in r²SCAN+rVV10 had errors of −13 to +24% (14 values) in AlN and its alloys."}, {"for": ["GaN"], "about": "DFT, for one domain at 0 K, from structures that the learned potential PET-MAD proposed. Each functional has its own relaxations. This quantity wasn't checked against measurements in GaN."}], "members": [{"member": "AlN", "r²SCAN+rVV10": 1.02, "r²SCAN": 0.96, "PBEsol": 1.16, "LDA": 1.22}, {"member": "GaN", "r²SCAN+rVV10": 0.78, "r²SCAN": 0.71, "PBEsol": 0.82, "LDA": 0.9}, {"member": "Al0.75Sc0.25N", "r²SCAN+rVV10": 1.72, "r²SCAN": 1.68, "PBEsol": 1.87, "LDA": 1.97}, {"member": "Al0.67Sc0.33N", "r²SCAN+rVV10": 1.89, "r²SCAN": 1.8, "PBEsol": 2.04, "LDA": 2.14}], "agreement": {"margin": 0.015, "all methods": {"on_each_member's_sign": {"agree": 4, "disagree": 0}, "on_each_pair's_order": {"agree": 6, "disagree": 0}}, "r²SCAN against r²SCAN+rVV10": {"on_each_member's_sign": {"agree": 4, "disagree": 0}, "on_each_pair's_order": {"agree": 6, "disagree": 0}, "mean_difference": -0.065, "mean_absolute_difference_as_percent_of_the_mean_size": 4.8, "mean_absolute_difference_in_changes_between_members_as_percent_of_their_mean_size": 4.0}, "PBEsol against r²SCAN+rVV10": {"on_each_member's_sign": {"agree": 4, "disagree": 0}, "on_each_pair's_order": {"agree": 6, "disagree": 0}, "mean_difference": 0.12, "mean_absolute_difference_as_percent_of_the_mean_size": 8.9, "mean_absolute_difference_in_changes_between_members_as_percent_of_their_mean_size": 8.4}, "LDA against r²SCAN+rVV10": {"on_each_member's_sign": {"agree": 4, "disagree": 0}, "on_each_pair's_order": {"agree": 6, "disagree": 0}, "mean_difference": 0.205, "mean_absolute_difference_as_percent_of_the_mean_size": 15.2, "mean_absolute_difference_in_changes_between_members_as_percent_of_their_mean_size": 10.9}}}, {"quantity": "the wurtzite phase's d33 with its plane clamped, in pm/V", "methods_and_checks": [{"for": ["AlN", "Al0.75Sc0.25N", "Al0.67Sc0.33N"], "about": "DFT, for one domain at 0 K, from structures that the learned potential PET-MAD proposed. Each functional has its own relaxations. Against measurements, the constants d of stress-free cells in r²SCAN+rVV10 had errors of −22 to +28% (9 values) in AlN and its alloys."}, {"for": ["GaN"], "about": "DFT, for one domain at 0 K, from structures that the learned potential PET-MAD proposed. Each functional has its own relaxations. This quantity wasn't checked against measurements in GaN."}], "members": [{"member": "AlN", "r²SCAN+rVV10": 3.15, "r²SCAN": 2.99, "PBEsol": 3.9, "LDA": 3.89}, {"member": "GaN", "r²SCAN+rVV10": 2.61, "r²SCAN": 2.4, "PBEsol": 2.94, "LDA": 3.0}, {"member": "Al0.75Sc0.25N", "r²SCAN+rVV10": 7.42, "r²SCAN": 7.28, "PBEsol": 8.8, "LDA": 8.9}, {"member": "Al0.67Sc0.33N", "r²SCAN+rVV10": 9.03, "r²SCAN": 8.57, "PBEsol": 10.74, "LDA": 10.93}], "agreement": {"margin": 0.05, "all methods": {"on_each_member's_sign": {"agree": 4, "disagree": 0}, "on_each_pair's_order": {"agree": 6, "disagree": 0}}, "r²SCAN against r²SCAN+rVV10": {"on_each_member's_sign": {"agree": 4, "disagree": 0}, "on_each_pair's_order": {"agree": 6, "disagree": 0}, "mean_difference": -0.242, "mean_absolute_difference_as_percent_of_the_mean_size": 4.4, "mean_absolute_difference_in_changes_between_members_as_percent_of_their_mean_size": 4.3}, "PBEsol against r²SCAN+rVV10": {"on_each_member's_sign": {"agree": 4, "disagree": 0}, "on_each_pair's_order": {"agree": 6, "disagree": 0}, "mean_difference": 1.04, "mean_absolute_difference_as_percent_of_the_mean_size": 18.8, "mean_absolute_difference_in_changes_between_members_as_percent_of_their_mean_size": 20.3}, "LDA against r²SCAN+rVV10": {"on_each_member's_sign": {"agree": 4, "disagree": 0}, "on_each_pair's_order": {"agree": 6, "disagree": 0}, "mean_difference": 1.13, "mean_absolute_difference_as_percent_of_the_mean_size": 20.3, "mean_absolute_difference_in_changes_between_members_as_percent_of_their_mean_size": 22.4}}}, {"quantity": "the wurtzite phase's thickness coupling kt², in %", "methods_and_checks": [{"for": ["AlN", "Al0.75Sc0.25N", "Al0.67Sc0.33N"], "about": "DFT, for one domain at 0 K, from structures that the learned potential PET-MAD proposed. Each functional has its own relaxations. Against measurements, the coupling of stress-free cells in r²SCAN+rVV10 had errors of −4 to +94% (7 values) in AlN and its alloys."}, {"for": ["GaN"], "about": "DFT, for one domain at 0 K, from structures that the learned potential PET-MAD proposed. Each functional has its own relaxations. This quantity wasn't checked against measurements in GaN."}], "members": [{"member": "AlN", "r²SCAN+rVV10": 2.7, "r²SCAN": 2.4, "PBEsol": 3.6, "LDA": 3.8}, {"member": "GaN", "r²SCAN+rVV10": 1.6, "r²SCAN": 1.3, "PBEsol": 1.8, "LDA": 2.0}, {"member": "Al0.75Sc0.25N", "r²SCAN+rVV10": 8.4, "r²SCAN": 8.0, "PBEsol": 10.1, "LDA": 10.8}, {"member": "Al0.67Sc0.33N", "r²SCAN+rVV10": 10.5, "r²SCAN": 9.6, "PBEsol": 12.5, "LDA": 13.4}], "agreement": {"margin": 0.15, "all methods": {"on_each_member's_sign": {"agree": 4, "disagree": 0}, "on_each_pair's_order": {"agree": 6, "disagree": 0}}, "r²SCAN against r²SCAN+rVV10": {"on_each_member's_sign": {"agree": 4, "disagree": 0}, "on_each_pair's_order": {"agree": 6, "disagree": 0}, "mean_difference": -0.475, "mean_absolute_difference_as_percent_of_the_mean_size": 8.2, "mean_absolute_difference_in_changes_between_members_as_percent_of_their_mean_size": 5.9}, "PBEsol against r²SCAN+rVV10": {"on_each_member's_sign": {"agree": 4, "disagree": 0}, "on_each_pair's_order": {"agree": 6, "disagree": 0}, "mean_difference": 1.2, "mean_absolute_difference_as_percent_of_the_mean_size": 20.7, "mean_absolute_difference_in_changes_between_members_as_percent_of_their_mean_size": 19.1}, "LDA against r²SCAN+rVV10": {"on_each_member's_sign": {"agree": 4, "disagree": 0}, "on_each_pair's_order": {"agree": 6, "disagree": 0}, "mean_difference": 1.7, "mean_absolute_difference_as_percent_of_the_mean_size": 29.3, "mean_absolute_difference_in_changes_between_members_as_percent_of_their_mean_size": 27.2}}}, {"quantity": "the wurtzite phase's C33, in GPa", "methods_and_checks": [{"for": ["AlN", "Al0.75Sc0.25N", "Al0.67Sc0.33N"], "about": "DFT, for one domain at 0 K, from structures that the learned potential PET-MAD proposed. Each functional has its own relaxations. Against measurements, the stiffness of stress-free cells in r²SCAN+rVV10 had errors of −16 to +14% (19 values) in AlN and its alloys."}, {"for": ["GaN"], "about": "DFT, for one domain at 0 K, from structures that the learned potential PET-MAD proposed. Each functional has its own relaxations. Against measurements, the stiffness of stress-free cells in r²SCAN+rVV10 had errors of −2 to +5% (5 values) in GaN."}], "members": [{"member": "AlN", "r²SCAN+rVV10": 324.0, "r²SCAN": 321.0, "PBEsol": 299.0, "LDA": 315.0}, {"member": "GaN", "r²SCAN+rVV10": 299.0, "r²SCAN": 295.0, "PBEsol": 279.0, "LDA": 298.0}, {"member": "Al0.75Sc0.25N", "r²SCAN+rVV10": 232.0, "r²SCAN": 230.0, "PBEsol": 212.0, "LDA": 221.0}, {"member": "Al0.67Sc0.33N", "r²SCAN+rVV10": 209.0, "r²SCAN": 211.0, "PBEsol": 190.0, "LDA": 196.0}], "agreement": {"margin": 1.5, "all methods": {"on_each_member's_sign": {"agree": 4, "disagree": 0}, "on_each_pair's_order": {"agree": 6, "disagree": 0}}, "r²SCAN against r²SCAN+rVV10": {"on_each_member's_sign": {"agree": 4, "disagree": 0}, "on_each_pair's_order": {"agree": 6, "disagree": 0}, "mean_difference": -1.75, "mean_absolute_difference_as_percent_of_the_mean_size": 1.0, "mean_absolute_difference_in_changes_between_members_as_percent_of_their_mean_size": 4.6}, "PBEsol against r²SCAN+rVV10": {"on_each_member's_sign": {"agree": 4, "disagree": 0}, "on_each_pair's_order": {"agree": 6, "disagree": 0}, "mean_difference": -21.0, "mean_absolute_difference_as_percent_of_the_mean_size": 7.9, "mean_absolute_difference_in_changes_between_members_as_percent_of_their_mean_size": 4.4}, "LDA against r²SCAN+rVV10": {"on_each_member's_sign": {"agree": 4, "disagree": 0}, "on_each_pair's_order": {"agree": 6, "disagree": 0}, "mean_difference": -8.5, "mean_absolute_difference_as_percent_of_the_mean_size": 3.2, "mean_absolute_difference_in_changes_between_members_as_percent_of_their_mean_size": 9.2}}}]}